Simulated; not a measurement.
{"formula": "K2Be2Si3O9", "space_group": "P2_1/c", "property": "effective masses", "method": {"name": "r²SCAN without spin–orbit coupling or phonons, as the bare bands' conductivity masses, averaged over each edge's carriers at 300 K", "program": "The DFT code and BoltzTraP2 26.3.1", "known_error": "We have no test on bands as narrow as its holes', whose masses depend strongly on the functional, and whose real carriers often hop as small polarons, while in our tests the electrons' masses of 12 semiconductors were 8% off HSE06's."}, "notes": ["A carrier's mass is the harmonic mean over directions.", "The distance to the next band is the least at one k-point, among the states within 0.1 eV of the edge.", "Coordinates of k are in the reciprocal axes of the conventional cell.", "The remaining notes are on the crystal's structure and ground state.", "The gap in r²SCAN is typically 20 to 30% too narrow, by our tests."], "structure": {"cell": {"a": 10.213, "b": 6.909, "c": 12.119, "beta": 106.83}, "sites": [["K", "4e", 0.0394, 0.1283, 0.3565], ["K", "4e", 0.4401, 0.6111, 0.8525], ["Be", "4e", 0.0703, 0.5907, 0.4577], ["Be", "4e", 0.4358, 0.5725, 0.5575], ["Si", "4e", 0.2429, 0.1809, 0.1269], ["Si", "4e", 0.2576, 0.0314, 0.8183], ["Si", "4e", 0.2617, 0.6141, 0.0799], ["O", "4e", 0.0994, 0.0731, 0.0667], ["O", "4e", 0.1211, 0.6984, -0.0008], ["O", "4e", 0.123, 0.5063, 0.3561], ["O", "4e", 0.2421, 0.2461, 0.7563], ["O", "4e", 0.2594, 0.1221, 0.555], ["O", "4e", 0.264, 0.626, 0.2173], ["O", "4e", 0.3739, 0.049, 0.1406], ["O", "4e", 0.3983, 0.0187, 0.9219], ["O", "4e", 0.3984, 0.7021, 0.0599]], "relaxed_in": "r²SCAN", "starting_structure": "a measured one from the Crystallography Open Database"}, "values": {"electron_mass_mₑ": 0.53, "electron_masses_by_direction_mₑ": {"at 10° from c": 0.52, "across that direction": 0.53}, "electron_density_of_states_mass_mₑ": 0.52, "effective_density_of_conduction_states_at_300_K_per_cm3": 9.4e+18, "conduction_bottom_at": "Γ", "distance_to_the_next_conduction_band_eV": 0.99, "hole_mass_mₑ": 12, "hole_masses_by_direction_mₑ": {"along b": 9.0, "at 8° from [10−1]": 12, "at 2° from [101]": 16}, "hole_density_of_states_mass_mₑ": 13, "effective_density_of_valence_states_at_300_K_per_cm3": 1.2e+21, "valence_top_at": "near k = (0.25, 0.41, −0.4)", "distance_to_the_next_valence_band_eV": 0.0}, "ground_state": {"method": "r²SCAN", "program": "dft", "energy_above_hull_meV_per_atom": 0, "magnetic_order": "none"}, "run_times": {"this_property": ["r²SCAN single point with band energies, 7 runs (64 atoms, 12 k-points): from 8 s (bands at 1 k-point) to 2.2 min (bands at 320 k-points) on 16 vCPUs (AMD EPYC), summing to 7.9 min.", "BoltzTraP2, band interpolation and Boltzmann transport (64 atoms, 12 bands, 409 irreducible k-points): 10 s on 4 vCPUs (AMD EPYC).", "Together these used 2.1 vCPU-hours."]}}